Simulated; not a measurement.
{"material": "monolayer SnSe₂ on VS₂", "family": "contacts to monolayer semiconductors", "design": {"channel": "SnSe2", "contact": "VS2", "face": null}, "system": "monolayer SnSe₂ on VS₂", "channel": "SnSe₂", "contact": "VS₂", "contact_structure": "1T", "contact_face": "(0001)", "method": "One unstrained sheet on a slab of the contact, relaxed in r²SCAN+rVV10 by our DFT code, with 0.1 eV of Gaussian smearing, from a structure that the learned potential PET-MAD had chosen and relaxed. The free sheet's HSE06 band edges, with spin–orbit shifts from r²SCAN in VASP, are placed by the electrostatic potential at the sheet's innermost atoms. The values are the cells' weighted mean.", "check_against_measurements": {"summary": "Against published spectra of 18 monolayers on clean conductors (such as those of Bruix et al.), hole barriers were 0.20 eV off (root mean square, and 0.64 at worst), and the change from one channel to another 0.13 eV off, while three monolayer transistors' electron barriers (Xing et al. and Liu et al.) were 0.16 to 0.63 eV under the calculated ones. The change from one contact to another is much less sure: in those spectra it was 0.23 eV off, no better than predicting no change (0.20), and in devices, mostly of thicker flakes that were calculated as one sheet, it was 0.34 eV off against 0.42, a gain that rests on one laboratory's series, with only 5 of 14 large calculated changes measured at half their size or more. One more measured contact gave no result, as its relaxation didn't settle. A later comparison, with one spectrum each of MoSSe, WSSe, PtTe₂, phosphorene, arsenene and PbI₂ (such as that of Sakano et al.), was worse: their hole barriers were 0.38 eV off (0.73 for phosphorene), and a change of channel 0.41 eV, against 0.73 for predicting none. Beyond those, only the dichalcogenides of Mo and W, PtSe₂, InSe and GaSe were compared. The other properties, the metallic compounds and most of the other contacts weren't.", "properties": {"electron barrier": {"bar": "missed, with an error of 0.23 eV in a change of contact in spectra, against 0.20 for predicting no change, though it met the bar in devices and, over all the spectra, for a change of channel", "least_change_taken_as_resolved": "0.45 eV"}, "hole barrier": {"bar": "missed, with an error of 0.23 eV in a change of contact in spectra, against 0.20 for predicting no change, though it met the bar in devices and, over all the spectra, for a change of channel", "least_change_taken_as_resolved": "0.45 eV"}}, "failed": {"a barrier's change between two contacts, against spectra": "an error in a change of 0.23 eV, against a bar of 0.40 and 0.20 for predicting no change, though it beat that against devices"}}, "limits": "This is an ideal, clean and static contact to an undoped sheet, unlike a metal that is evaporated straight onto one. The free sheet's edges are moved rigidly, which leaves out the contact's screening of the gap and the mixing of their states. Barriers read from transistors can be far lower. Only pure Fe, Co and Ni have spin, and no charge density wave is looked for, though a contact's free top layer can relax into one. The sheet can shift one thin slab's work function by up to about 0.3 eV.", "definitions": "The electron barrier is the sheet's conduction edge less the Fermi level, and the hole barrier the Fermi level less its valence edge. The spacing is between the two facing planes of atoms. The work of separation parts the two without letting either relax.", "free_sheet": {"structure": "1T", "lattice_A": [3.816, 3.816], "ionisation_energy_eV": 6.482, "electron_affinity_eV": 5.047}, "values": {"electron_barrier_eV": 0.453, "hole_barrier_eV": 0.982, "work_function_of_slab_underside_eV": 5.668, "vacuum_level_change_on_adding_sheet_eV": -0.165, "rigid_work_of_separation_J_per_m2": 0.269, "spacing_between_outer_planes_A": 3.295}, "cells": [{"contact_thickness": "2 layers", "contact_strains": [-0.0026, -0.0026], "area_A2": 113.51, "weight": 1, "values": {"electron_barrier_eV": 0.453, "hole_barrier_eV": 0.982, "work_function_of_slab_underside_eV": 5.668, "vacuum_level_change_on_adding_sheet_eV": -0.165, "rigid_work_of_separation_J_per_m2": 0.269, "spacing_between_outer_planes_A": 3.295}, "largest_force_eV_per_A": 0.03, "structure_from_learned_potential": {"cell_A": [[11.449, 0.0, 0.0], [-5.724, 9.915, 0.0], [0.0, 0.0, 29.421]], "symbols": ["Sn", "Se", "Se", "Sn", "Se", "Se", "Sn", "Se", "Se", "Sn", "Se", "Se", "Sn", "Se", "Se", "Sn", "Se", "Se", "Sn", "Se", "Se", "Sn", "Se", "Se", "Sn", "Se", "Se", "S", "S", "S", "S", "S", "S", "S", "S", "S", "S", "S", "S", "S", "V", "V", "V", "V", "V", "V", "V", "V", "V", "V", "V", "V", "V", "S", "S", "S", "S", "S", "S", "S", "S", "S", "S", "S", "S", "S", "S", "S", "S", "S", "S", "S", "S", "S", "S", "S", "S", "S", "S", "V", "V", "V", "V", "V", "V", "V", "V", "V", "V", "V", "V", "V", "S", "S", "S", "S", "S", "S", "S", "S", "S", "S", "S", "S", "S"], "positions_A": [[7.266, 1.776, 20.837], [7.266, 3.977, 22.412], [9.185, 2.895, 19.27], [5.363, 5.079, 20.833], [5.362, 7.276, 22.411], [7.269, 6.188, 19.251], [3.45, 8.381, 20.84], [3.444, 10.588, 22.415], [5.346, 9.484, 19.27], [11.088, 1.774, 20.857], [11.092, 3.984, 22.418], [13.005, 2.865, 19.27], [9.18, 5.085, 20.842], [9.178, 7.276, 22.421], [11.095, 6.189, 19.26], [7.272, 8.379, 20.839], [7.272, 10.579, 22.417], [9.182, 9.475, 19.26], [14.908, 1.771, 20.839], [14.906, 3.979, 22.412], [16.815, 2.88, 19.25], [13.0, 5.081, 20.84], [12.999, 7.286, 22.42], [14.896, 6.177, 19.251], [11.087, 8.383, 20.85], [11.079, 10.59, 22.418], [12.981, 9.491, 19.26], [0.005, 0.026, 15.898], [3.07, 0.787, 15.943], [0.863, 3.057, 15.904], [-1.328, 5.328, 15.942], [-3.524, 7.645, 15.957], [6.176, 1.53, 15.958], [3.954, 3.825, 15.962], [1.757, 6.105, 15.96], [-0.438, 8.398, 15.971], [9.258, 2.283, 15.898], [7.051, 4.573, 15.958], [4.855, 6.884, 15.956], [2.666, 9.165, 15.937], [1.333, 1.287, 14.446], [4.418, 2.048, 14.506], [2.203, 4.333, 14.486], [-0.008, 6.619, 14.506], [-2.191, 8.914, 14.506], [7.483, 2.802, 14.48], [5.286, 5.094, 14.512], [3.084, 7.367, 14.502], [0.885, 9.658, 14.504], [-0.891, 3.574, 14.445], [-3.091, 5.864, 14.502], [6.172, 8.145, 14.479], [9.689, 0.506, 14.44], [-0.437, 1.79, 12.995], [2.662, 2.561, 13.027], [0.446, 4.854, 13.029], [-1.76, 7.132, 13.053], [-3.947, 9.408, 13.026], [5.721, 3.319, 13.045], [3.531, 5.602, 13.046], [1.321, 7.885, 13.053], [4.85, 0.265, 13.054], [8.793, 4.088, 13.024], [6.605, 6.359, 13.043], [4.405, 8.634, 13.022], [7.913, 1.02, 13.024], [0.0, 0.0, 9.91], [3.082, 0.763, 9.91], [0.881, 3.051, 9.91], [-1.321, 5.339, 9.91], [-3.523, 7.627, 9.91], [6.165, 1.525, 9.91], [3.963, 3.813, 9.91], [1.761, 6.101, 9.91], [-0.44, 8.389, 9.91], [9.247, 2.288, 9.91], [7.045, 4.576, 9.91], [4.844, 6.864, 9.91], [2.642, 9.152, 9.91], [1.321, 1.271, 8.458], [4.403, 2.034, 8.458], [2.202, 4.322, 8.458], [0.0, 6.61, 8.458], [-2.202, 8.898, 8.458], [7.486, 2.796, 8.458], [5.284, 5.084, 8.458], [3.082, 7.372, 8.458], [0.881, 9.66, 8.458], [-0.881, 3.559, 8.458], [-3.082, 5.847, 8.458], [6.165, 8.135, 8.458], [9.687, 0.508, 8.458], [-0.44, 1.78, 7.0], [2.642, 2.542, 7.0], [0.44, 4.83, 7.0], [-1.761, 7.118, 7.0], [-3.963, 9.406, 7.0], [5.724, 3.305, 7.0], [3.523, 5.593, 7.0], [1.321, 7.881, 7.0], [4.844, 0.254, 7.0], [8.807, 4.068, 7.0], [6.605, 6.356, 7.0], [4.403, 8.644, 7.0], [7.926, 1.017, 7.0]]}, "structure_after_dft": {"cell_A": [[11.449, 0.0, 0.0], [-5.724, 9.915, 0.0], [0.0, 0.0, 29.421]], "symbols": ["Sn", "Se", "Se", "Sn", "Se", "Se", "Sn", "Se", "Se", "Sn", "Se", "Se", "Sn", "Se", "Se", "Sn", "Se", "Se", "Sn", "Se", "Se", "Sn", "Se", "Se", "Sn", "Se", "Se", "S", "S", "S", "S", "S", "S", "S", "S", "S", "S", "S", "S", "S", "V", "V", "V", "V", "V", "V", "V", "V", "V", "V", "V", "V", "V", "S", "S", "S", "S", "S", "S", "S", "S", "S", "S", "S", "S", "S", "S", "S", "S", "S", "S", "S", "S", "S", "S", "S", "S", "S", "S", "V", "V", "V", "V", "V", "V", "V", "V", "V", "V", "V", "V", "V", "S", "S", "S", "S", "S", "S", "S", "S", "S", "S", "S", "S", "S"], "positions_A": [[7.269, 1.78, 20.761], [7.266, 3.982, 22.334], [9.185, 2.896, 19.186], [5.362, 5.08, 20.746], [5.36, 7.276, 22.334], [7.269, 6.187, 19.172], [3.448, 8.386, 20.763], [3.45, 10.594, 22.338], [5.344, 9.479, 19.186], [11.087, 1.774, 20.762], [11.096, 3.978, 22.338], [13.01, 2.862, 19.183], [9.183, 5.084, 20.762], [9.176, 7.276, 22.344], [11.098, 6.188, 19.184], [7.267, 8.38, 20.761], [7.267, 10.581, 22.338], [9.18, 9.471, 19.184], [14.905, 1.77, 20.76], [14.908, 3.98, 22.333], [16.817, 2.876, 19.17], [13.0, 5.079, 20.759], [13.001, 7.285, 22.343], [14.896, 6.178, 19.17], [11.086, 8.385, 20.771], [11.081, 10.594, 22.343], [12.981, 9.495, 19.186], [0.031, 0.012, 15.811], [3.096, 0.794, 15.892], [0.856, 3.078, 15.82], [-1.356, 5.341, 15.898], [-3.501, 7.639, 15.907], [6.16, 1.5, 15.904], [3.95, 3.831, 15.915], [1.75, 6.116, 15.908], [-0.437, 8.388, 15.943], [9.235, 2.261, 15.812], [7.04, 4.555, 15.91], [4.873, 6.87, 15.907], [2.663, 9.123, 15.884], [1.416, 1.357, 14.405], [4.406, 2.13, 14.456], [2.188, 4.463, 14.434], [-0.104, 6.646, 14.425], [-2.103, 8.968, 14.425], [7.364, 2.705, 14.434], [5.294, 5.071, 14.459], [3.175, 7.302, 14.456], [0.892, 9.533, 14.42], [-0.997, 3.626, 14.4], [-3.171, 5.827, 14.453], [6.303, 8.091, 14.424], [9.695, 0.396, 14.396], [-0.44, 1.787, 13.006], [2.667, 2.589, 12.968], [0.428, 4.858, 12.988], [-1.779, 7.127, 12.993], [-3.931, 9.412, 12.989], [5.704, 3.313, 12.958], [3.542, 5.602, 12.959], [1.327, 7.857, 12.992], [4.86, 0.268, 12.992], [8.756, 4.07, 12.972], [6.609, 6.337, 12.96], [4.431, 8.601, 12.969], [7.906, 0.992, 12.985], [0.0, 0.0, 10.016], [3.082, 0.763, 10.016], [0.881, 3.051, 10.016], [-1.321, 5.339, 10.016], [-3.523, 7.627, 10.016], [6.165, 1.525, 10.016], [3.963, 3.813, 10.016], [1.761, 6.101, 10.016], [-0.44, 8.389, 10.016], [9.247, 2.288, 10.016], [7.045, 4.576, 10.016], [4.844, 6.864, 10.016], [2.642, 9.152, 10.016], [1.321, 1.271, 8.57], [4.403, 2.034, 8.57], [2.202, 4.322, 8.57], [0.0, 6.61, 8.57], [-2.202, 8.898, 8.57], [7.486, 2.796, 8.57], [5.284, 5.084, 8.57], [3.082, 7.372, 8.57], [0.881, 9.66, 8.57], [-0.881, 3.559, 8.57], [-3.082, 5.847, 8.57], [6.165, 8.135, 8.57], [9.687, 0.508, 8.57], [-0.44, 1.78, 7.111], [2.642, 2.542, 7.111], [0.44, 4.83, 7.111], [-1.761, 7.118, 7.111], [-3.963, 9.406, 7.111], [5.724, 3.305, 7.111], [3.523, 5.593, 7.111], [1.321, 7.881, 7.111], [4.844, 0.254, 7.111], [8.807, 4.068, 7.111], [6.605, 6.356, 7.111], [4.403, 8.644, 7.111], [7.926, 1.017, 7.111]]}}], "notes_on_the_results": {"notes": ["the contact's top layer has distorted, by up to 0.15 Å, as in a charge density wave that fits this cell or by the sheet's pull, while the slab's bottom was held flat, so the barriers and the step in the vacuum level include any change that this makes in the contact"]}, "run_times": ["starting structure from the learned potential PET-MAD (105 atoms): 39 s on 16 vCPUs (AMD EPYC).", "r²SCAN+rVV10 relaxation in our DFT code (105 atoms): 361 s on 60 vCPUs (AMD EPYC).", "r²SCAN+rVV10 single point in our DFT code (105 atoms): 188 s on 60 vCPUs (AMD EPYC).", "r²SCAN+rVV10 single points on the whole and its two parts in our DFT code (105 atoms): 158 s on 60 vCPUs (Intel Xeon)."]}